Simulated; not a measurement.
{"step": "CH2NH* → CH2N* + H*", "face": "Ru(10-15)", "about": "Part of a network of reactions for the thermal atomic layer deposition of Ru on itself. The slab was cut from the crystal at rev-vdW-DF2's lattice (a = 2.711, c = 4.276 Å), and is 7.2 Å thick, with its lowest 50% of atoms held. It has narrow (0001) terraces, between steps of both close-packed sorts. In rev-vdW-DF2's tests of this slab with Cl, CO and an adatom, a finer k-mesh than the energies' moved an energy of adsorption by up to 0.01 eV (0.6%), a wider cell (where the site was the same) by 0.01 eV (0.6%), and more held layers by 0.13 eV (7.0%), where the percentages are of those energies' mean size.", "method": "Plane-wave PAW DFT in our DFT code. rev-vdW-DF2 made the structures and vibrations, from starts that learned potentials proposed, and r²SCAN+rVV10, optB88-vdW and RPBE are single points on those structures. optB88-vdW is close kin to rev-vdW-DF2, so their agreement shows little, and RPBE has no dispersion, so it binds large fragments too weakly. A star marks what is adsorbed. Each fragment is alone in its cell on a clean face, where a film that grows is crowded and rough. Energies are electronic, with no zero-point energy unless they say so. The slab is Ru80, with its lowest 40 atoms held, in a cell of 1.35 nm² by 22.5 Å, with a dipole correction. Its k-mesh is 2×2 shifted for structures and 3×3 for energies, which are extrapolated from a Gaussian smearing of 0.2 eV. Each energy had a search for lower electronic states. rev-vdW-DF2's also tested for a magnet, and the other methods have spin only where it found one. Wavenumbers are with the slab held still, so by the reduced mass the stretch of a bond to one of its atoms is too low, by up to about half where that atom is much the lighter. Reactants and products are each at their lowest found, and apart, from runs that aren't among those timed here. Free molecules and solids were relaxed in rev-vdW-DF2 too, in cells and meshes of their own, and each method has one cutoff for them and the slab. Atoms count as bonded within 1.22 times the sum of their covalent radii plus 0.1 Å, and hollows of different stacking aren't told apart.", "search": "The learned potential PET-MAD began 18 scans and 40 guesses with the bonds half made, and refined the lowest, which it also tried at 24 other places. Another learned potential climbed from 32 copies of the lowest tops. DFT tried 3 of the lowest paths, and a lower one may exist. Moves between sites and conformers are taken to be faster than the step. One calculator jumped between all these structures, which is the likely cause of any warning on its trajectory's energy.", "known_errors": ["Against 15 barriers of small molecules on Ru, Rh, Ir and NiAl, derived from measurements (three are those of functionals that match molecular beams, one of them RPBE), the mean absolute error was 0.41 eV (46% of the mean size) in rev-vdW-DF2, 0.50 (55%) in r²SCAN+rVV10, 0.35 (39%) in optB88-vdW and 0.16 (18%) in RPBE. On average rev-vdW-DF2 put the 7 from the gas 0.56 eV (77%) too low, the 5 splittings on the surface 0.29 eV (31%) too low and the 3 recombinations 0.28 eV (22%) too high. In rev-vdW-DF2, 29 differences between them of over 0.2 eV (0.87 on average) were 58% off, and 86% had the right sign. So rev-vdW-DF2 missed our pass mark (0.2 eV and 25%, with differences under 50% off and 85% right in sign). RPBE met it. Trends between faces are barely tested. No measured case had a halogen, a precursor or a large ligand, or was on Mo or a silicide.", "A random 162 steps were searched again on PET-MAD alone, about three times as hard and from another seed. In rev-vdW-DF2 its top was over 0.1 eV lower (about 14% of a typical barrier) in 24, and that much higher in 11. Only 10 of the lower ones were converged saddles that lead to the products, and those were at most 0.5 eV lower.", "As a test of the program alone, VASP made r²SCAN+rVV10 single points on the same structures for 1099 steps of smaller fragments without spin. Its barriers differed from our DFT code's by a mean 0.004 eV (0.6% of their mean size), and by at most 0.03."], "outcome": "The top is a saddle that was converged on DFT's forces, with a negative curvature along its mode. DFT relaxations from its two sides gave the structures before and after it. Those could stop at 0.05 eV/Å, so either may be a shelf and no true minimum.", "top_above_the_reactants_eV": {"rev-vdW-DF2": 1.12, "r²SCAN+rVV10": 1.18, "optB88-vdW": 1.18, "RPBE": 1.26, "range": "0.14 eV, 12% of their mean size (0.06 eV without RPBE)"}, "top_above_the_free_molecule_eV": {"rev-vdW-DF2": -1.23, "r²SCAN+rVV10": -1.42, "optB88-vdW": -1.1, "RPBE": -0.37, "range": "1.05 eV, 102% of their mean size (0.32 eV without RPBE)", "signs": "agree"}, "reaction_energy_eV": {"rev-vdW-DF2": -0.31, "r²SCAN+rVV10": -0.4, "optB88-vdW": -0.21, "RPBE": 0.05, "range": "0.45 eV, 186% of their mean size (0.19 eV without RPBE)", "signs": "differ, but only by RPBE's"}, "rates": {"about": "By transition-state theory, at kT/h over the highest in free energy of the top and the two sides, with no tunnelling, diffusion or count of equivalent paths. Where two fragments meet, a constant is per site, and is to be multiplied by both coverages. The adsorbate's atoms vibrate harmonically on a rigid slab, with imaginary modes and those under 50 cm⁻¹ raised to that, which understates the entropy of what is loosely bound.", "°C": [200, 300, 400], "forward": {"rev-vdW-DF2_zero_point_change_to_the_top_eV": -0.25, "rev-vdW-DF2_prefactor_over_the_top_at_300_°C_per_s": "1.1e+13", "log10_rate_constant_per_s": {"rev-vdW-DF2": [3.7, 5.4, 6.6], "r²SCAN+rVV10": [3.0, 4.9, 6.2], "optB88-vdW": [3.0, 4.9, 6.2], "RPBE": [2.2, 4.2, 5.6], "range": [1.5, 1.2, 1.0], "range_without_RPBE": [0.7, 0.5, 0.4]}}, "backward": {"rev-vdW-DF2_zero_point_change_to_the_top_eV": -0.04, "rev-vdW-DF2_prefactor_over_the_top_at_300_°C_per_s": "2.9e+13", "log10_rate_constant_per_s": {"rev-vdW-DF2": [-1.5, 1.2, 3.1], "r²SCAN+rVV10": [-3.1, -0.1, 2.0], "optB88-vdW": [-1.1, 1.5, 3.4], "RPBE": [0.9, 3.2, 4.8], "range": [4.0, 3.3, 2.8], "range_without_RPBE": [2.0, 1.6, 1.4]}}, "from_the_gas": {"about": "Of an ideal gas that is trapped at every collision, and then either leaves or takes this step, on 15 sites a nm².", "collisions_per_site_and_s_at_10_Pa": [15000.0, 14000.0, 13000.0], "log10_chance_per_collision": {"rev-vdW-DF2": [0.0, 0.0, 0.0], "r²SCAN+rVV10": [0.0, 0.0, 0.0], "optB88-vdW": [0.0, 0.0, 0.0], "RPBE": [0.0, -0.1, -0.3], "range": [0.0, 0.1, 0.3], "range_without_RPBE": [0.0, 0.0, 0.0]}}}, "in_rev-vdW-DF2": {"apart": {"CH2NH*": "C to 1 Ru; N to 2 Ru", "CH2N*": "C to 2 Ru; N to 3 Ru", "H*": "H to 2 Ru"}, "along_the_path": {"before": {"eV_against_the_top_on_the_structures_mesh": -1.13, "parting_N4–H5_Å": 1.02, "bonded": "C to 1 Ru; N to 2 Ru"}, "top": {"eV_against_the_top_on_the_structures_mesh": 0.0, "parting_N4–H5_Å": 1.53, "bonded": "C to 1 Ru; N to 2 Ru"}, "after": {"eV_against_the_top_on_the_structures_mesh": -0.91, "parting_N4–H5_Å": 2.93, "bonded": "C to 1 Ru; N to 2 Ru; H to 3 Ru"}}, "at_the_top": {"bonds_to_the_slab_Å": {"C1–Ru(s)": [2.18], "N4–Ru(s)": [1.97, 2.1]}, "own_bonds_Å": {"C1–H2": 1.1, "C1–H3": 1.1, "C1–N4": 1.37}, "bader_charge_e": -0.58, "bader_charges_e": {"C1": 0.31, "H2": 0.05, "H3": 0.05, "N4": -1.03, "H5": 0.03}, "work_function_eV": {"clean": 4.87, "with_it": 4.72}, "d_band_centre_of_the_bonded_atoms_when_clean_eV": -1.32, "largest_move_of_a_slab_atom_Å": 0.1, "wavenumbers_cm-1": "1278i 128 181 241 345 418 589 641 850 883 1068 1211 1422 2953 3039", "structure_Å": "C1 0.00 0.00 1.77; H2 0.64 0.10 2.66; H3 -0.86 -0.67 1.86; N4 -0.11 1.07 0.93; H5 -1.29 0.86 -0.02; Ru(s) 1.13 -0.30 -0.07; Ru(s) 0.83 2.48 -0.09"}}, "notes": ["No barrier was sought between the gas and its adsorbed state."], "run_times": ["a search for a fragment's poses with the learned potential PET-MAD (85 atoms): 205 s on 16 vCPUs (Intel Xeon).", "a search for a step's saddles with the learned potential PET-MAD (85 atoms): 1,404 s on 16 vCPUs (Intel Xeon).", "rev-vdW-DF2 search for a saddle and its ends in our DFT code, with the learned potential PET-MAD choosing the steps (85 atoms): 991 s on 16 vCPUs (AMD EPYC).", "rev-vdW-DF2 relaxation of a slab in our DFT code (80 atoms): 45 s on 16 vCPUs (AMD EPYC).", "rev-vdW-DF2 single point on a slab in our DFT code, with a search for lower electronic states, 3 runs (80 to 85 atoms): 29 to 420 s each on 16 vCPUs (AMD EPYC).", "r²SCAN+rVV10 single point on a slab in our DFT code, with a search for lower electronic states, 2 runs (80 to 85 atoms): 156 to 632 s each on 16 vCPUs (AMD EPYC, Intel Xeon).", "optB88-vdW single point on a slab in our DFT code, with a search for lower electronic states, 2 runs (80 to 85 atoms): 54 to 100 s each on 16 vCPUs (AMD EPYC, Intel Xeon).", "RPBE single point on a slab in our DFT code, with a search for lower electronic states, 2 runs (80 to 85 atoms): 37 to 98 s each on 16 vCPUs (AMD EPYC, Intel Xeon).", "searches for saddles and their ends with a learned potential, and not DFT (85 atoms): 24 s on one shared H100.", "rev-vdW-DF2 force constants of an adsorbate by finite differences in our DFT code (85 atoms): 1,761 s on 16 vCPUs (Intel Xeon)."]}